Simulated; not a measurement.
{"formula": "Ca6Se5", "space_group": "C2/m", "property": "relaxed structure and formation energy", "method": {"name": "r²SCAN+rVV10", "program": "dft", "known_error": "On compounds with a large volume per atom in our tests, it missed measured formation enthalpies by 0.06 eV per atom and volumes by 1.7% on average. Its competing phases and elements may have used any of our builds. Put on one zero, their energies agreed within 0.13 meV per atom in nine of ten, but about one magnetic run in fifty ended in another state."}, "notes": ["A learned potential took the relaxation's first steps, and DFT finished it. No distortion of lower symmetry was looked for, except any that an order of spins or orbitals brings, so the crystal may be unstable against one.", "The hull is built from a list of measured and predicted phases of these elements, in the same method. Most of those were relaxed by a learned potential and then loosely by DFT, which in a few left the potential's cell as it was.", "A label such as Ca1 counts that element's sites, in the structure's order.", "The formation energy is relative to fcc Ca and trigonal Se.", "Our list of phases has no other structure of this formula, so none was compared."], "caution": "Some of these results are doubtful; see the notes after them.", "values": {"formation_energy_eV_per_atom": -2.075, "energy_above_hull_meV_per_atom": 50, "cohesive_energy_eV_per_atom": 4.51, "band_gap_eV": 0.52, "gap_is_direct": false, "least_direct_gap_eV": 0.6, "density_g_per_cm3": 3.47, "volume_Å3_per_atom": 27.63, "magnetic_order": "none", "dimensions_of_bonding": 3, "is_polar": false, "nearest_neighbours_Å": {"Ca–Se": 2.93}, "neighbours": {"Ca1": "5 Se (4 at 2.94 and 1 at 2.97 Å) [CaSe₅ square pyramid]", "Ca2": "5 Se (2 at 2.93, 2 at 2.94 and 1 at 2.96 Å) [CaSe₅ square pyramid]", "Se1": "6 Ca (4 at 2.93 and 2 at 2.97 Å)", "Se2": "6 Ca (2 at 2.93, 2 at 2.94 and 2 at 2.96 Å)", "Se3": "6 Ca at 2.94 Å"}, "lowest_mixture_of_other_formulas": [{"formula": "CaSe", "space_group": "Fm-3m", "share_of_atoms": 0.909, "formation_energy_eV_per_atom": -2.337, "structure_is_from": "the Materials Project"}, {"formula": "Ca", "share_of_atoms": 0.091}], "energy_above_that_mixture_meV_per_atom": 50}, "structure": {"cell": {"a": 7.194, "b": 12.459, "c": 7.195, "beta": 109.5}, "sites": [["Ca", "4i", 0.2534, 0, 0.7481], ["Ca", "8j", 0.2471, 0.3355, 0.7477], ["Se", "2a", 0, 0, 0], ["Se", "4g", 0, 0.3324, 0], ["Se", "4h", 0, 0.1666, 0.5]], "relaxed_in": "r²SCAN+rVV10", "before_relaxation": {"source": "a calculated one from the Alexandria database", "space_group": "C2/m", "cell": {"a": 7.259, "b": 12.573, "c": 7.26, "beta": 109.48}, "sites": [["Ca", "4i", 0.2534, 0, 0.7478], ["Ca", "8j", 0.2473, 0.3354, 0.7479], ["Se", "2a", 0, 0, 0], ["Se", "4g", 0, 0.3327, 0], ["Se", "4h", 0, 0.1667, 0.5]]}}, "notes_on_the_results": {"notes": ["With a gap as narrow as this crystal's, r²SCAN+rVV10 can put the wrong valley lowest, as it does in Ge.", "Through its 5 Se, each Ca shares edges with 8 Ca, and corners with 9 Ca (Ca–Se–Ca 89 to 180°).", "The relaxed crystal is itself among the listed phases, one from Alexandria.", "No moments survive from a start with parallel spins.", "The band gap is indirect, from a point near k = (0.32, 0.23, 0.29) to the zone-boundary point k = (0, 1, 0). The least direct gap lies at the zone-boundary point k = (0, 1, 0). Here k is in the reciprocal axes of the conventional cell.", "At its size, the gap in r²SCAN+rVV10 is typically 20 to 40% too narrow, by our tests, and can be under half the real one."]}, "run_times": {"relaxation_and_ground_state": ["The learned potential PET-MAD, first guess at the structure, which DFT may not use (11 atoms): 11 s on 4 vCPUs (Intel Xeon).", "r²SCAN+rVV10 single point (11 atoms, 36 k-points, spin-polarised): 17 s on 4 vCPUs (AMD EPYC).", "r²SCAN+rVV10 single point (11 atoms, 135 k-points): 13 s on 16 vCPUs (AMD EPYC).", "r²SCAN+rVV10 relaxation (11 atoms, 4×4×4 k-mesh, 4 steps): 9 s on 16 vCPUs (AMD EPYC).", "r²SCAN+rVV10 single point with band energies, 3 runs (11 atoms, 84 k-points): from 12 s (bands at 38 k-points) to 20 s (bands at 152 k-points) on 16 vCPUs (AMD EPYC), summing to 44 s.", "Together these used 19 vCPU-minutes."]}}